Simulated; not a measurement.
{"formula": "SnSe2", "space_group": "Ibam", "property": "band gap", "method": {"name": "HSE06, without phonons or spin–orbit coupling, but for the values that name the coupling", "program": "dft", "known_error": "In our tests on 150 semiconductors to which it gave 1 to 4 eV, HSE06 missed the measured gap by 0.3 eV on average, and was up to about 1 eV too narrow in ionic ones."}, "notes": ["The change that spin–orbit coupling makes to the gap is from HSE06 made self-consistent with it.", "In our tests on 16 gaps under 4 eV, HSE06 with the coupling was 0.2 eV narrower than measured on average, and it can be 1 eV narrower in an ionic crystal.", "Coordinates of k are in the reciprocal axes of the conventional cell."], "structure": {"cell": {"a": 6.401, "b": 9.19, "c": 6.651}, "sites": [["Sn", "4a", 0, 0, 0.25], ["Se", "8j", 0.2286, 0.1383, 0]], "relaxed_in": "r²SCAN+rVV10", "starting_structure": "a guess, made by putting other elements into a known structure and scaling its cell"}, "values": {"band_gap_eV": 2.14, "gap_type": "indirect", "valence_top_at": "Γ", "conduction_bottom_at": "zone-boundary point k = (0, 1, 0)", "least_direct_gap_eV": 2.44, "least_direct_gap_at": "Γ", "band_gap_with_spin_orbit_eV": 2.01, "least_direct_gap_with_spin_orbit_eV": 2.31}, "measured": ["Measured on SnSe2 (P-3m1): band gap 1.03 eV (n-type).", "Measured on SnSe2 (P-3m1): band gap 1.31 eV (indirect absorption edge at 5-300 K).", "Measured on SnSe2 (1T layered hexagonal (trigonal), P-3m1): band gap 1.0 eV (optical absorption).", "Measured on SnSe2 (CdI2 type (C6), P-3m1): smallest direct gap 1.62 eV (direct transition, optical absorption).", "Measured on SnSe2 (CdI2 type, P-3m1): smallest direct gap 1.62 eV (single crystal, 300 K, forbidden direct transitions, optical absorption edge).", "Measured on SnSe2 (P-3m1): smallest direct gap 1.62 eV (optical measurement)."], "ground_state": {"method": "r²SCAN+rVV10", "program": "dft", "energy_above_hull_meV_per_atom": 113, "band_gap_eV": 1.54, "band_gap_with_spin_orbit_eV": 1.45, "magnetic_order": "none"}, "notes_on_the_results": {"notes": ["The remaining notes are on the crystal's structure and ground state.", "The crystal lies 113 meV per atom above another structure of this formula, a measured one (COD 1548807) in space group P-3m1."]}, "run_times": {"this_property": ["HSE06 single point with band energies, 2 runs (6 atoms): 12 s (3×3×3 k-mesh, bands at 1 k-point) and 17 s (48 k-points, bands at 4 k-points) on 16 vCPUs (AMD EPYC).", "HSE06+SOC single point with band energies (6 atoms, 3×3×3 k-mesh, bands at 1 k-point): 1.7 min on 16 vCPUs (AMD EPYC).", "Together these used 35 vCPU-minutes."]}}